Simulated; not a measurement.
{"material": "amorphous SiO₂/largely crystalline HfO₂ with an oxide layer of 75% Li and 25% Ta", "family": "dipole layers between amorphous silica and largely crystalline hafnia", "design": {"dopant": "Ta", "codopant": "Li", "share": 75}, "added_cations_1e14_per_cm2": {"Li": 5.44, "Ta": 1.81}, "method": "Learned potentials made this structure. NEP89 quenched the two films, and PET-MAD relaxed them, and then, with every mass set to 25 u, melted the middle of the stack at 5000 K, held it at 3200 K for 4.5 ps, cooled it to 1400 K in 9 ps and then to 100 K, and relaxed it. r²SCAN at 500 eV (PAW, Γ point, dipole correction) then relaxed it for up to 12 steps, towards 0.12 eV/Å. Atoms tagged 0 stayed where the potentials put them, and those tagged 2 moved as one body. The undoped stacks' and crystalline oxides' values were calculated beforehand in the DFT code, with the same PAW files. A threshold shift is the vacuum step of a blank, which is the same stack with a layer of HfO₂, less this stack's.", "check_against_measurements": "This method missed its check: for six elements, differences between mean shifts were 0.32 V off, where 0.25 was allowed and predicting no change gives 0.44. That supports a large change's direction, and not its size. The other quantities are unchecked. No measured shift was compared for Li.", "limits": "There is no silicon channel, gate metal or fixed charge, and the layer was put at the interface by hand. The potentials have no explicit long-range electrostatics. PET-MAD's energies favour large dipoles more than r²SCAN's do, so it probably exaggerates differences between layers. The slab's free faces can set its gap. The melt's height is fixed by an assumed volume for each oxide, which the added thickness mostly repeats.", "note": "This is one small glass. Its step scatters from glass to glass by 0.6 to 1.2 V, depending on the layer, so only the mean of many is a prediction. A state's shares are as the DFT code divides it among the atoms, and another division would give other shares.", "zero_of_the_shifts": "The blank only adds HfO₂ to HfO₂, which should shift nothing, yet its vacuum step lies 0.26 ± 0.05 V from that of the stack with no layer, for an unknown cause. So the zero of these shifts is unsure by about that much, and those from the blank were mostly more negative than the measured ones.", "threshold_shift_of_all_cells_V": {"mean": -0.899, "standard_error": 0.077, "cells": 127, "mean_from_the_stack_with_no_layer": -0.644}, "r2SCAN": {"vacuum_step_hafnia_less_silica_eV": -0.674, "slab_gap_eV": 4.018, "highest_filled_state_shares": {"O": 0.93, "Si": 0.05, "Hf": 0.0, "Ta": 0.0, "Li": 0.03}, "lowest_empty_state_shares": {"O": 0.4, "Si": 0.0, "Hf": 0.6, "Ta": 0.01, "Li": 0.0}, "threshold_shift_V": -1.18, "largest_force_left_eV_per_angstrom": 0.111, "dopants": {"Li": {"effective_coordination_number": 2.66, "oxygen_bond_angstrom": 1.962, "share_of_its_oxygens_on_Si": 0.53, "share_of_its_oxygens_on_Hf": 0.6}, "Ta": {"effective_coordination_number": 4.82, "oxygen_bond_angstrom": 1.911, "share_of_its_oxygens_on_Si": 0.4, "share_of_its_oxygens_on_Hf": 0.6}}, "Si_O_Si_bridges": 41, "oxygens_on_one_Si": 14, "O_O_bonds": 0}, "structure_from_the_learned_potentials": {"cell_angstrom": [10.5, 10.5, 28.0], "elements": "O O O O O O O O O O Si O O Si O Si O Si Si Si O O Si O Si Si O O O O O O O O O Si Si Si Si O O O O Si Si Si Si O O O O O O Si O Si Si Si O Si Si O O O Si O O O O O O O Hf O O Hf O O O Hf Hf O Hf O Hf Hf Hf Hf O Hf O O Hf O O O Hf Hf Hf O O O O O O O O O O O O Hf Hf O Hf Hf O O O Hf O O Hf O O O O O Hf O O O O O O Hf O O Hf O O O O Hf Ta O Li Li O Li Li Li O O O Ta O O O Li", "tags": "0000001010011001100101110011100000010111111100110101001010111010101111111112112222111122112121221122222111122212112212111111212121221221221122221111111111111111", "positions_angstrom": [[5.554, 1.892, 6.219], [6.562, 4.452, 5.711], [10.26, 9.547, 7.656], [0.335, 1.472, 8.775], [4.855, 10.169, 7.584], [3.696, 0.195, 5.243], [6.822, 3.37, 12.186], [0.95, 10.071, 5.33], [3.194, 8.703, 10.4], [6.982, 8.707, 7.684], [5.445, 3.518, 6.513], [2.655, 5.54, 12.792], [5.351, 1.217, 11.579], [2.313, 3.588, 6.147], [0.058, 5.784, 7.922], [3.358, 7.42, 9.439], [0.124, 5.344, 12.689], [0.138, 5.9, 6.308], [1.889, 1.726, 8.379], [3.887, 6.183, 13.67], [4.656, 7.613, 8.489], [1.971, 7.224, 8.672], [1.35, 6.077, 11.948], [7.965, 3.829, 9.7], [2.177, 0.62, 5.703], [10.296, 10.442, 8.985], [4.603, 3.82, 11.041], [1.289, 7.697, 11.867], [7.93, 1.544, 10.764], [8.821, 9.131, 5.626], [3.919, 3.954, 6.055], [5.776, 3.847, 8.103], [0.394, 7.495, 5.958], [2.238, 0.575, 7.311], [6.264, 9.827, 5.443], [5.848, 10.164, 11.418], [7.304, 8.705, 6.071], [5.263, 2.752, 12.136], [0.57, 6.518, 9.255], [9.461, 7.679, 16.944], [8.922, 10.088, 9.769], [6.269, 5.663, 10.088], [3.731, 6.09, 10.291], [0.036, 3.721, 12.842], [7.601, 5.665, 6.153], [6.919, 4.729, 8.907], [8.575, 0.176, 11.262], [5.001, 9.244, 12.376], [7.612, 5.646, 7.776], [1.225, 5.482, 10.405], [9.173, 5.46, 5.707], [0.108, 8.842, 14.763], [2.057, 3.175, 7.694], [10.387, 9.056, 6.114], [0.897, 9.891, 10.128], [5.102, 0.3, 6.099], [4.985, 5.424, 11.056], [5.566, 8.991, 8.449], [9.536, 3.27, 11.664], [1.831, 9.111, 11.22], [8.051, 3.085, 11.128], [7.103, 7.134, 5.616], [5.15, 6.008, 12.571], [1.957, 2.213, 5.28], [9.697, 7.565, 15.297], [1.336, 4.87, 5.797], [5.878, 9.595, 9.896], [0.146, 6.244, 15.194], [4.358, 2.866, 13.447], [9.918, 7.397, 9.822], [2.652, 1.859, 9.766], [7.374, 9.871, 11.938], [2.639, 2.518, 14.546], [10.308, 10.44, 17.645], [9.729, 3.497, 14.227], [1.255, 7.197, 21.225], [3.366, 7.654, 14.022], [3.399, 0.706, 14.84], [8.255, 5.832, 22.701], [10.006, 4.532, 22.33], [4.758, 1.948, 21.228], [4.758, 5.829, 22.697], [9.943, 3.596, 18.824], [5.081, 9.936, 18.294], [3.824, 9.516, 13.87], [7.878, 6.009, 17.575], [6.504, 9.781, 22.327], [6.508, 4.536, 22.328], [6.398, 7.401, 17.101], [6.438, 8.636, 18.761], [6.504, 8.308, 20.935], [1.247, 2.636, 19.074], [1.254, 1.946, 21.229], [1.581, 3.888, 15.609], [1.254, 8.637, 22.75], [8.253, 0.579, 22.704], [4.521, 6.214, 17.032], [9.87, 8.812, 18.579], [10.003, 9.783, 22.328], [3.006, 3.058, 20.943], [10.006, 3.058, 20.942], [8.252, 8.638, 22.747], [4.759, 3.388, 22.754], [6.036, 4.846, 17.596], [1.231, 8.017, 19.022], [8.13, 4.538, 18.914], [7.956, 9.85, 18.275], [4.752, 0.579, 22.7], [10.006, 8.308, 20.938], [3.005, 8.31, 20.938], [3.163, 5.048, 17.938], [8.255, 7.196, 21.222], [3.021, 3.155, 18.276], [9.674, 2.809, 16.974], [4.754, 7.197, 21.223], [3.006, 4.532, 22.33], [3.132, 7.653, 17.056], [1.256, 5.828, 22.698], [0.034, 5.141, 17.72], [6.566, 3.138, 18.54], [8.367, 2.08, 19.086], [8.367, 5.087, 15.933], [3.115, 8.902, 18.562], [3.655, 2.518, 16.515], [8.256, 3.389, 22.754], [8.243, 7.428, 19.142], [10.003, 5.78, 20.742], [6.569, 1.706, 17.118], [8.256, 1.946, 21.229], [2.869, 0.021, 17.508], [1.255, 3.386, 22.757], [2.998, 0.53, 20.743], [4.73, 2.487, 19.102], [3.005, 5.781, 20.743], [10.001, 0.53, 20.744], [4.587, 0.6, 16.63], [4.755, 8.637, 22.751], [6.502, 0.531, 20.743], [8.642, 0.981, 17.244], [4.714, 7.468, 19.124], [1.252, 0.578, 22.702], [6.507, 5.781, 20.74], [6.508, 3.059, 20.94], [3.004, 9.784, 22.328], [10.17, 0.089, 14.234], [5.256, 9.657, 15.363], [8.469, 8.184, 9.23], [2.823, 3.72, 10.042], [0.928, 1.235, 14.766], [7.681, 5.8, 14.287], [1.615, 6.381, 17.745], [1.886, 1.386, 11.414], [1.449, 2.921, 12.785], [4.396, 5.609, 15.102], [9.768, 0.288, 12.35], [10.294, 4.449, 15.825], [8.263, 7.553, 14.609], [2.218, 10.093, 12.452], [8.684, 0.452, 15.253], [6.809, 8.556, 15.326]]}, "structure_after_r2SCAN": {"cell_angstrom": [10.5, 10.5, 28.0], "elements": "O O O O O O O O O O Si O O Si O Si O Si Si Si O O Si O Si Si O O O O O O O O O Si Si Si Si O O O O Si Si Si Si O O O O O O Si O Si Si Si O Si Si O O O Si O O O O O O O Hf O O Hf O O O Hf Hf O Hf O Hf Hf Hf Hf O Hf O O Hf O O O Hf Hf Hf O O O O O O O O O O O O Hf Hf O Hf Hf O O O Hf O O Hf O O O O O Hf O O O O O O Hf O O Hf O O O O Hf Ta O Li Li O Li Li Li O O O Ta O O O Li", "tags": "0000001010011001100101110011100000010111111100110101001010111010101111111112112222111122112121221122222111122212112212111111212121221221221122221111111111111111", "positions_angstrom": [[5.554, 1.892, 6.219], [6.562, 4.452, 5.711], [10.26, 9.547, 7.656], [0.335, 1.472, 8.775], [4.855, 10.169, 7.584], [3.696, 0.195, 5.243], [6.777, 3.349, 12.139], [0.95, 10.071, 5.33], [3.18, 8.679, 10.414], [6.982, 8.707, 7.684], [5.445, 3.518, 6.513], [2.57, 5.5, 12.721], [5.314, 1.216, 11.51], [2.313, 3.588, 6.147], [0.058, 5.784, 7.922], [3.349, 7.416, 9.429], [0.03, 5.345, 12.635], [0.138, 5.9, 6.308], [1.889, 1.726, 8.379], [3.785, 6.133, 13.61], [4.656, 7.613, 8.489], [1.958, 7.24, 8.662], [1.268, 6.066, 11.908], [7.953, 3.797, 9.657], [2.177, 0.62, 5.703], [10.296, 10.442, 8.985], [4.569, 3.802, 10.988], [1.229, 7.686, 11.836], [7.878, 1.518, 10.718], [8.821, 9.131, 5.626], [3.919, 3.954, 6.055], [5.776, 3.847, 8.103], [0.394, 7.495, 5.958], [2.238, 0.575, 7.311], [6.264, 9.827, 5.443], [5.818, 10.167, 11.413], [7.304, 8.705, 6.071], [5.21, 2.737, 12.094], [0.555, 6.536, 9.24], [9.187, 7.654, 16.831], [8.913, 10.08, 9.748], [6.265, 5.648, 10.096], [3.712, 6.069, 10.253], [-0.058, 3.718, 12.781], [7.601, 5.665, 6.153], [6.919, 4.729, 8.907], [8.538, 0.165, 11.232], [4.968, 9.285, 12.401], [7.612, 5.646, 7.776], [1.186, 5.478, 10.369], [9.173, 5.46, 5.707], [-0.019, 8.828, 14.752], [2.057, 3.175, 7.694], [10.387, 9.056, 6.114], [0.894, 9.876, 10.099], [5.102, 0.3, 6.099], [4.954, 5.4, 11.027], [5.566, 8.991, 8.449], [9.503, 3.25, 11.567], [1.8, 9.091, 11.202], [8.006, 3.055, 11.086], [7.103, 7.134, 5.616], [5.086, 5.961, 12.554], [1.957, 2.213, 5.28], [9.529, 7.552, 15.209], [1.336, 4.87, 5.797], [5.873, 9.568, 9.902], [-0.037, 6.216, 15.15], [4.273, 2.84, 13.381], [9.894, 7.407, 9.8], [2.65, 1.857, 9.764], [7.343, 9.87, 11.929], [2.52, 2.536, 14.5], [9.989, 10.422, 17.562], [9.558, 3.482, 14.111], [0.909, 7.065, 21.068], [3.321, 7.625, 13.921], [3.26, 0.719, 14.757], [7.908, 5.699, 22.544], [9.659, 4.4, 22.172], [4.411, 1.816, 21.071], [4.411, 5.696, 22.54], [9.619, 3.556, 18.718], [4.74, 9.877, 18.248], [3.723, 9.507, 13.844], [7.566, 5.95, 17.412], [6.157, 9.648, 22.17], [6.162, 4.403, 22.171], [6.103, 7.354, 16.943], [6.114, 8.563, 18.612], [6.157, 8.176, 20.778], [0.905, 2.556, 18.935], [0.908, 1.814, 21.072], [1.346, 3.846, 15.563], [0.908, 8.505, 22.593], [7.907, 0.446, 22.547], [4.205, 6.174, 16.971], [9.537, 8.778, 18.465], [9.657, 9.65, 22.171], [2.66, 2.925, 20.786], [9.659, 2.926, 20.784], [7.906, 8.505, 22.59], [4.412, 3.256, 22.597], [5.734, 4.802, 17.471], [0.898, 7.977, 18.869], [7.809, 4.482, 18.76], [7.613, 9.781, 18.077], [4.405, 0.446, 22.542], [9.659, 8.175, 20.781], [2.659, 8.177, 20.78], [2.839, 5.003, 17.836], [7.908, 7.064, 21.065], [2.681, 3.117, 18.177], [9.357, 2.788, 16.851], [4.408, 7.064, 21.066], [2.66, 4.4, 22.173], [2.83, 7.636, 16.896], [0.91, 5.695, 22.541], [-0.256, 5.098, 17.639], [6.238, 3.101, 18.425], [8.034, 2.015, 18.947], [8.13, 5.085, 15.767], [2.784, 8.868, 18.412], [3.427, 2.519, 16.444], [7.91, 3.257, 22.597], [7.906, 7.352, 18.995], [9.656, 5.647, 20.585], [6.262, 1.678, 17.003], [7.909, 1.813, 21.072], [2.564, 0.01, 17.394], [0.908, 3.254, 22.6], [2.651, 0.398, 20.586], [4.399, 2.412, 18.961], [2.659, 5.649, 20.586], [9.654, 0.398, 20.587], [4.34, 0.596, 16.591], [4.408, 8.504, 22.594], [6.156, 0.398, 20.586], [8.336, 0.942, 17.107], [4.389, 7.361, 18.956], [0.906, 0.445, 22.545], [6.16, 5.648, 20.583], [6.162, 2.927, 20.783], [2.657, 9.651, 22.171], [10.046, 0.076, 14.207], [5.088, 9.649, 15.37], [8.448, 8.198, 9.23], [2.793, 3.726, 10.02], [0.791, 1.235, 14.731], [7.594, 5.82, 14.083], [1.277, 6.377, 17.546], [1.844, 1.39, 11.406], [1.359, 2.934, 12.741], [4.154, 5.501, 15.045], [9.737, 0.284, 12.306], [10.059, 4.406, 15.747], [8.137, 7.566, 14.437], [2.16, 10.086, 12.424], [8.49, 0.445, 15.12], [6.648, 8.536, 15.194]]}, "run_times": ["melt and quench of 2 cells with the learned potential PET-MAD, 64 runs (160 atoms): 2,686 to 5,239 s each on 4 vCPUs (AMD EPYC, Intel Xeon).", "r²SCAN relaxation, 127 runs (160 atoms): 99 to 911 s each on 16 vCPUs (AMD EPYC, Intel Xeon).", "HSE06 single point, 3 runs (160 atoms): 622 to 738 s each on 16 vCPUs (Intel Xeon)."]}